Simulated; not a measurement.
{"formula": "MgCdO2", "space_group": "R3m", "property": "point defect", "of": {"defect": "interstitial O"}, "method": {"name": "HSE06 supercell at one k-point, with the atoms held where r²SCAN left them after a search in PBEsol, and corrected for its size", "program": "VASP 6.6.1, with our DFT code for the band gap and the permittivities, and pydefect 0.10.1 for the correction"}, "notes": ["Charges from 0 to −2 were calculated, in a supercell of 64 atoms whose images lie 9.6 Å apart. There, at one mean-value k-point, away from Γ, VASP relaxed nine defect structures with PBEsol, and then, with r²SCAN, the best at each charge that the defect held. A relaxation stops, often at its first step in the second functional, once it is predicted to gain under 4 meV more in the first or 8 meV in the second, and that gain is counted. One that runs out of steps may have up to 50 meV left. The size correction (after Kumagai and Oba) uses a static permittivity of 7.1 to 8.0 by axis.", "VASP then ran HSE06 on one of the defect's structures and on the perfect cell, with the atoms held. Those are the states that were stable in r²SCAN or might become so, and the hybrid hasn't tested any other charge. The valence-band top is the perfect cell's highest level, moved by r²SCAN's step from its k-point to the true top, and the gap of 2.2 eV is HSE06's by our DFT code.", "Only its likeliest places were calculated, so a lower one may have been missed. Only the nearest neighbours are listed, so longer bonds may be left out.", "The remaining notes are on the crystal's structure and ground state.", "The gap of an oxide of Zn, Cd, In or tetravalent Sn in r²SCAN is often half the real one."], "caution": "Some of these results are doubtful; see the notes after them.", "structure": {"cell": {"a": 3.37, "c": 17.02}, "sites": [["Mg", "3a", 0, 0, 0], ["Cd", "3a", 0, 0, 0.4965], ["O", "3a", 0, 0, 0.3676], ["O", "3a", 0, 0, 0.8858]], "relaxed_in": "r²SCAN", "starting_structure": "a calculated one from the Alexandria database"}, "values": {"host_band_gap_eV": 2.17, "stable_charges": [0], "further_charges_may_be_stable": true, "transition_levels": []}, "ground_state": {"method": "r²SCAN", "program": "our DFT code", "energy_above_hull_meV_per_atom": 153, "magnetic_order": "none"}, "notes_on_the_results": {"notes": ["The defect is neutral at every Fermi level, with no level found in the gap. No positive state was found to be stable in the gap. No negative state was found to be stable in the gap.", "Counting from the valence-band top, the study from r²SCAN's energies, in the same gap, has no level in the gap.", "At a charge of 0, it has 1 O at 1.54 Å, and one O atom has moved 0.9 Å away from it.", "At a charge of 0, HSE06 leaves a force of 1.2 eV/Å, net of any in the perfect cell, on an atom, so that state might gain up to some tenths of an eV by relaxing.", "No run was made at a positive charge, since the search stops where PBEsol shows no level of the defect's own for more holes, so such a state isn't ruled out.", "The remaining notes are on the crystal's structure and ground state.", "Another structure of this formula, one from OQMD in space group R-3m, lies 95 meV per atom below the crystal."], "on_the_method": {"known_error": "This sort of defect wasn't checked systematically, but donors' levels deeper than 0.1 eV were 0.3 eV from measured ones on average, and anion vacancies' 0.5 eV."}}, "run_times": {"this_property": ["Our DFT code, r²SCAN single point (4 atoms, 196 k-points): 5 s on 4 vCPUs (Intel Xeon).", "Our DFT code, HSE06 single point (4 atoms, 256 k-points): 11 s on 16 vCPUs (Intel Xeon).", "Our DFT code, r²SCAN single point with band energies (4 atoms, 432 k-points, bands at 4 k-points): 5 s on 4 vCPUs (Intel Xeon).", "Our DFT code, r²SCAN DFPT Γ-point phonons, permittivity and Born charges with their ground state (4 atoms, 500 k-points, further k-points of its own for the field's response): 18 s on 16 vCPUs (Intel Xeon).", "pydefect, finite-size charge corrections, 6 runs: 2 to 3 s each on 4 vCPUs (AMD EPYC), summing to 15 s.", "Its runs, timed or not, include those on the perfect crystal, and the semilocal search for the defect's structures."]}}